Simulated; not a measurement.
{"formula": "Lu(SeO3)F", "space_group": "P2_1/m", "property": "point defect", "of": {"defect": "interstitial H"}, "method": {"name": "DD-RSH-CAM supercell at one k-point, with the atoms held where r²SCAN left them after a search in PBEsol, and corrected for its size", "program": "VASP 6.6.1, with our DFT code for the band gap and the permittivities, and pydefect 0.10.1 for the correction"}, "notes": ["Charges from +1 to −1 were calculated, in a supercell of 48 atoms whose images lie 9.5 Å apart. There, at one mean-value k-point, away from Γ, VASP relaxed eleven defect structures with PBEsol, and then, with r²SCAN, the best at each charge that the defect held. A relaxation stops, often at its first step in the second functional, once it is predicted to gain under 4 meV more in the first or 8 meV in the second, and that gain is counted. One that runs out of steps may have up to 50 meV left. The size correction (after Kumagai and Oba) uses a static permittivity of 4.9 to 10.1 by axis.", "VASP then ran DD-RSH-CAM on four of the defect's structures and on the perfect cell, with the atoms held. Those are the states that were stable in r²SCAN or might become so, and the hybrid hasn't tested any other charge. The valence-band top is the perfect cell's highest level, moved by r²SCAN's step from its k-point to the true top, and the gap of 7.5 eV is DD-RSH-CAM's by our DFT code. DD-RSH-CAM's share of exact exchange falls from 100% at short range to 34% at long range, which is the inverse of the crystal's electronic permittivity, and is half way between at 0.4 Å.", "Only its likeliest places were calculated, so a lower one may have been missed. Only the nearest neighbours are listed, so longer bonds may be left out.", "In our tests on nine oxides of Zn, Cd or main-group metals, DD-RSH-CAM's gap was always wider than the measured one, by 0.7 eV on average. So this gap may be too wide, and levels may lie nearer one edge or both than is given.", "The remaining notes are on the crystal's structure and ground state.", "The gap in r²SCAN is typically 20 to 30% too narrow, by our tests."], "caution": "Some of these results are doubtful; see the notes after them.", "structure": {"cell": {"a": 4.304, "b": 6.89, "c": 6.485, "beta": 95.08}, "sites": [["Lu", "2e", 0.0382, 0.25, 0.129], ["Se", "2e", 0.8181, 0.25, 0.6472], ["O", "2e", 0.0809, 0.25, 0.4732], ["O", "4f", 0.0499, 0.5725, 0.1796], ["F", "2e", 0.5372, 0.25, 0.1368]], "relaxed_in": "r²SCAN", "starting_structure": "a calculated one from the Materials Project"}, "values": {"host_band_gap_eV": 7.49, "stable_charges": [1, 0, -1], "transition_levels": [{"charges": "+1/0", "above_valence_band_eV": 4.17, "below_conduction_band_eV": 3.31}, {"charges": "0/-1", "above_valence_band_eV": 4.56, "below_conduction_band_eV": 2.93}]}, "ground_state": {"method": "r²SCAN", "program": "our DFT code", "energy_above_hull_meV_per_atom": 2, "magnetic_order": "none"}, "notes_on_the_results": {"notes": ["As the Fermi level rises through the gap, the defect's charge goes from +1 to 0, then −1. (+1/0) lies 4.17 eV above the valence-band top and 3.31 eV below the conduction-band bottom. (0/−1) lies 4.56 eV above the valence-band top and 2.93 eV below the conduction-band bottom.", "Counting from the valence-band top, the study from r²SCAN's energies, in HSE06's gap of 5.4 eV, has (+1/0) at 2.78 eV; (0/−1) at 3.16 eV. That puts (+1/0) 2.63 eV and (0/−1) 2.25 eV below HSE06's conduction-band bottom.", "At a charge of +1, it has 1 O at 0.99 Å, and one O atom has moved 0.9 Å towards it. At a charge of 0, with one unpaired electron and 63% of the atoms' spin on one Se, it has 1 O at 0.97 Å, and one O atom has moved 0.7 Å towards it. At a charge of −1, it has 1 O at 0.99 Å, and one Se atom has moved 0.9 Å away from it.", "At a charge of 0, DD-RSH-CAM leaves a force of 1.8 eV/Å, net of any in the perfect cell, on an atom, so that state might gain up to some tenths of an eV by relaxing.", "In r²SCAN the lowest state at a charge of −1 came from the proton's own structure, and lies 0.87 eV below the best from the other starting structures. From +1 to that state the H stays bonded to O, and one Se–O bond lengthens from 1.86 to 2.89 Å.", "Another form of this crystal is 1 meV per atom lower, so this one may be unstable to a distortion that this supercell can't hold."], "on_the_method": {"known_error": "This sort of defect wasn't checked systematically, but donors' levels deeper than 0.1 eV were 0.4 eV from measured ones on average, and anion vacancies' 0.2 eV."}}, "run_times": {"this_property": ["Our DFT code, r²SCAN DFPT permittivity and Born charges with their ground state (12 atoms, 48 k-points, further k-points of its own for the field's response): 8 s on 16 vCPUs (AMD EPYC).", "Our DFT code, RPA@r²SCAN dielectric matrix at one q-point with its ground state (12 atoms, 4 k-points, 799 empty bands, 150 eV screening cutoff): 28 s on 16 vCPUs (Intel Xeon).", "Our DFT code, DD-RSH-CAM single point (12 atoms, 36 k-points): 79 s on 16 vCPUs (Intel Xeon).", "Our DFT code, DD-RSH-CAM's screened stand-in single point with band energies (12 atoms, 36 k-points, bands at 2 k-points): 88 s on 16 vCPUs (Intel Xeon).", "Our DFT code, r²SCAN single point (12 atoms, 48 k-points): 7 s on 4 vCPUs (AMD EPYC).", "Our DFT code, HSE06 single point with band energies (12 atoms, 36 k-points, bands at 2 k-points): 46 s on 16 vCPUs (Intel Xeon).", "Our DFT code, r²SCAN single point with band energies (12 atoms, 112 k-points, bands at 4 k-points): 7 s on 4 vCPUs (AMD EPYC).", "Our DFT code, r²SCAN DFPT Γ-point phonons, permittivity and Born charges with their ground state (12 atoms, 48 k-points, further k-points of its own for the field's response): 30 s on 16 vCPUs (AMD EPYC).", "pydefect, finite-size charge corrections, 15 runs: 2 to 3 s each on 4 vCPUs (AMD EPYC), summing to 35 s.", "Its runs, timed or not, include those on the perfect crystal, and the semilocal search for the defect's structures."]}}